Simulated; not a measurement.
{"formula": "ErPdBi", "space_group": "F-43m", "property": "the elastic constants, and the bulk, shear and Young's moduli", "method": {"name": "small strains, starting from the crystal as relaxed in revTPSS", "program": "VASP 6.6.1", "run_in": "revTPSS", "as_run": ["VASP strained the relaxed crystal, in revTPSS."], "in_general": "The cell is strained slightly along each independent direction, its atoms are relaxed, and the elastic constants are read from the stresses, in the ground state's own method and magnetic order. The moduli are Hill's means for a dense polycrystal at 0 K. They say how a perfect crystal gives at first, and nothing of when it yields or breaks. Our DFT code, VASP or ABINIT gives the forces and stresses, and our own scripts fit the constants to them. Outside our DFT code they also relax the atoms, and they correct VASP's stress for its cutoff.", "caveats": ["Our PAW files hold the 4f electrons of Er in the core, as those of a trivalent ion, so its 4f moments and levels are left out unless a method treats that shell by name."]}, "notes": ["VASP strained the relaxed crystal, in revTPSS."], "values": {"bulk_modulus_in_GPa": 91, "shear_modulus_in_GPa": 43, "Young's_modulus_in_GPa": 111}, "structure": {"cell": {"a": 6.599}, "sites": [["Er", "4a", 0, 0, 0], ["Pd", "4c", 0.25, 0.25, 0.25], ["Bi", "4b", 0.5, 0.5, 0.5]], "relaxed_in": "revTPSS", "starting_structure": "a calculated one from the Materials Project"}, "notes_on_the_results": {"notes": ["Elastic constants in GPa (atoms relaxed under strains of about 2%): C₁₁ = 145, C₁₂ = 64.2, C₄₄ = 44.4.", "A polycrystal, by Hill's mean: bulk modulus 91.1 GPa, shear modulus 42.7 GPa, Young's modulus 111 GPa, Poisson's ratio 0.30."]}, "run_times": {"this_calculation": ["The learned potential PET-OMat, finite-difference Hessian to precondition DFT's relaxation, 2 runs (3 atoms): 8 s each on 4 vCPUs (Intel Xeon).", "VASP, revTPSS relaxation in a fixed cell for the elastic constants, 2 runs (3 atoms, 16×16×16 k-mesh, 2 steps): 8.7 to 8.8 min each on 16 vCPUs.", "Together these used 4.7 vCPU-hours."]}}